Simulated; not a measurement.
{"series": "A molecule parts over two of the surface's atoms (the proton's relay: none; the surface: bare rutile TiO₂(110); the atoms to which its halves are drawn: Ti and O)", "what_changes": "the etchant", "about": "These values are gathered from the members' own records, and the series may have further members that aren't given here. A pair of members is compared in the methods that have both. The methods disagree on it if two put it in opposite orders, each by more than any stated margin, and it's otherwise too close to tell if one is within that margin. Signs are counted likewise. A percentage is null where the mean size is within the margin. Agreement between methods doesn't show that they're right.", "quantities": [{"quantity": "the largest rise on the whole way from the reactants to the products, any desorption included, in eV", "methods_and_checks": ["Plane-wave PAW DFT on slabs in the DFT code, with no zero-point terms. A learned potential proposed the structures, r²SCAN+rVV10 converged them, and any other method is a single point on those. This sort of step hasn't been checked against measurements. Where 17 saddles from the same search were set against experiments, mostly for small molecules on silicon and metals, r²SCAN+rVV10's energy from the gas was off by 0.38 eV on average (70% of their mean size), and too low in 16. RPBE has no dispersion term, so can put a state that dispersion binds, as it does a large adsorbed molecule, far too high. The methods' agreement is therefore also counted without it."], "members": [{"member": "HBr", "note": "No saddle was found. Its own record lists a doubt.", "r²SCAN+rVV10": 0.0}, {"member": "HCl", "note": "No saddle was found. Its own record lists a doubt.", "r²SCAN+rVV10": 0.0}, {"member": "HF", "note": "No saddle was found. Its own record lists a doubt.", "r²SCAN+rVV10": 0.0}]}, {"quantity": "the reaction energy, in eV", "methods_and_checks": ["Plane-wave PAW DFT on slabs in the DFT code, with no zero-point terms. A learned potential proposed the structures, r²SCAN+rVV10 converged them, and any other method is a single point on those. This sort of step hasn't been checked against measurements. Where 17 saddles from the same search were set against experiments, mostly for small molecules on silicon and metals, r²SCAN+rVV10's energy from the gas was off by 0.38 eV on average (70% of their mean size), and too low in 16. RPBE has no dispersion term, so can put a state that dispersion binds, as it does a large adsorbed molecule, far too high. The methods' agreement is therefore also counted without it."], "members": [{"member": "HBr", "note": "Its own record lists a doubt. Its path ends as Br (on 1 Ti) + H (on 1 O).", "r²SCAN+rVV10": -1.6, "HSE06-D3(BJ)": -1.72, "rev-vdW-DF2": -1.38, "RPBE": -0.74, "ωB97M-V": -1.6}, {"member": "HCl", "note": "Its own record lists a doubt. Its path ends as Cl (on 1 Ti) + H (on 1 O).", "r²SCAN+rVV10": -1.54, "HSE06-D3(BJ)": -1.61, "rev-vdW-DF2": -1.33, "RPBE": -0.72, "ωB97M-V": -1.56}, {"member": "HF", "note": "Its own record lists a doubt. Its path ends as F (on 1 Ti) + H (on 1 O).", "r²SCAN+rVV10": -1.71, "HSE06-D3(BJ)": -1.64, "rev-vdW-DF2": -1.48, "RPBE": -1.01, "ωB97M-V": -1.75}], "agreement": {"margin": 0.03, "all methods but RPBE": {"on_each_member's_sign": {"agree": 3, "disagree": 0}, "on_each_pair's_order": {"agree": 1, "disagree": 1, "too_close_to_tell": 1}}, "all methods": {"on_each_member's_sign": {"agree": 3, "disagree": 0}, "on_each_pair's_order": {"agree": 0, "disagree": 1, "too_close_to_tell": 2}}, "HSE06-D3(BJ) against r²SCAN+rVV10": {"on_each_member's_sign": {"agree": 3, "disagree": 0}, "on_each_pair's_order": {"agree": 1, "disagree": 1, "too_close_to_tell": 1}, "mean_difference": -0.04, "mean_absolute_difference_as_percent_of_the_mean_size": 5.4, "mean_absolute_difference_in_changes_between_members_as_percent_of_their_mean_size": 111.8}, "rev-vdW-DF2 against r²SCAN+rVV10": {"on_each_member's_sign": {"agree": 3, "disagree": 0}, "on_each_pair's_order": {"agree": 3, "disagree": 0}, "mean_difference": 0.22, "mean_absolute_difference_as_percent_of_the_mean_size": 13.6, "mean_absolute_difference_in_changes_between_members_as_percent_of_their_mean_size": 11.8}, "ωB97M-V against r²SCAN+rVV10": {"on_each_member's_sign": {"agree": 3, "disagree": 0}, "on_each_pair's_order": {"agree": 3, "disagree": 0}, "mean_difference": -0.02, "mean_absolute_difference_as_percent_of_the_mean_size": 1.2, "mean_absolute_difference_in_changes_between_members_as_percent_of_their_mean_size": 23.5}, "RPBE against r²SCAN+rVV10": {"on_each_member's_sign": {"agree": 3, "disagree": 0}, "on_each_pair's_order": {"agree": 2, "disagree": 0, "too_close_to_tell": 1}, "mean_difference": 0.793, "mean_absolute_difference_as_percent_of_the_mean_size": 49.1, "mean_absolute_difference_in_changes_between_members_as_percent_of_their_mean_size": 94.1}}}]}